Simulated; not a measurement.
{"formula": "MgHfIr2", "space_group": "P4/mmm", "property": "Mössbauer parameters", "of": {"nucleus": "193Ir"}, "method": {"name": "r²SCAN", "program": "dft", "known_error": "These runs use's own PAW data, which differ from the ground state's."}, "notes": ["Spin–orbit coupling is left out, which can move the gradients at and beside Hf and Ir. In our tests it moved some heavy elements' by next to nothing, and Bi's in Bi₂Se₃ by over half."], "structure": {"cell": {"a": 4.41, "c": 3.288}, "sites": [["Mg", "1a", 0, 0, 0], ["Hf", "1c", 0.5, 0.5, 0], ["Ir", "2e", 0, 0.5, 0.5]], "relaxed_in": "r²SCAN", "starting_structure": "a calculated one from the Open Quantum Materials Database"}, "values": {"sites": {"Ir": {"isomer_shift_mm_per_s": 0.44, "quadrupole_splitting_mm_per_s": 2.1, "Vzz_1e21_V_per_m2": 13.2, "asymmetry": 0.41, "Vzz_axis": "along c"}}}, "ground_state": {"method": "r²SCAN", "program": "dft", "energy_above_hull_meV_per_atom": 43, "magnetic_order": "none"}, "notes_on_the_results": {"notes": ["The parameters are for atoms at rest. Velocities are for the γ ray of 73 keV. The splitting has the sign of eQVzz, for the ground level's tabulated quadrupole moment Q of +751 mb (Stone, IAEA, INDC(NDS)-0833, 2021).", "By Löwdin's projections in the DFT code, Ir's d orbitals hold 8.23 electrons, and dxy + dx²−y² − (dxz + dyz)/2 − dz² is −0.05, with z along the axis of Vzz. These counts move charge from anions to cations, so they compare only between sites with like neighbours, and to about 0.03 electron. A positive imbalance makes Vzz more positive, but uneven p orbitals, which aren't counted, often outweigh it.", "The isomer shift is against Ir metal, from the density at the nucleus by a straight line that is fitted to the measured shifts of 7 sites. So few sites make the known error itself unsure, and five of them are complex ions, which we calculated in salts of our own choice.", "The remaining notes are on the crystal's structure and ground state.", "The crystal lies 43 meV per atom above another structure of this formula, one from the Materials Project in space group Fm-3m."]}, "run_times": {"this_property": ["r²SCAN single point with electric field gradients (4 atoms, 15,552 k-points): 5.6 min on 4 vCPUs (Intel Xeon).", "r²SCAN single point with electric field gradients on a coarser k-mesh as a check (4 atoms, 5,746 k-points): 35 s on 4 vCPUs (Intel Xeon).", "r²SCAN single point (4 atoms, 3,240 k-points): 39 s on 4 vCPUs (Intel Xeon).", "Together these used 27 vCPU-minutes."]}}